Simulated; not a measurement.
{"material": "GaN with Mg on 16.7% of the cation sites and Ge on 16.7% of the cation sites, stress-free", "wanted": "its permittivity, stiffness and piezoelectric constants", "series": ["GaN with 8 Mg on cation sites and 8 X on cation sites, in a cell of 48 formula units, stress-free: the element X changes", "GaN with 8 X on cation sites and 8 Ge on cation sites, in a cell of 48 formula units, stress-free: the element X changes", "GaN with n Mg on cation sites and n Ge on cation sites, in a cell of 48 formula units, stress-free: the number n changes"], "method": "Plane-wave PAW DFT in our DFT code, at 0 K, in a neutral periodic cell of 48 formula units, Ga32Mg8Ge8N48, with a smooth cutoff centred at 570 eV (510 in HSE06). Structures were searched with the learned potential PET-MAD, and relaxed on the forces of r²SCAN+rVV10. The cations are in one fixed quasi-random arrangement. The cell's a and c are relaxed, and it keeps its hexagonal shape. Values in r²SCAN, PBEsol, LDA and HSE06 are each relaxed again in that functional, on its own lattice. Gaps are between the last filled and the first empty level on four k-points that include Γ, after a search for lower electronic states. Optical permittivities and Born charges are by perturbation theory, on k-points that our DFT code refines. The ions' harmonic response, the stiffness and the Berry phases are by finite differences on a shifted 2×2×2 k-mesh, and in HSE06 on those four points.", "definitions": "Permittivities are relative and at fixed strain, stiffnesses are at fixed field, and piezoelectric constants are the proper ones. All are those of one domain, with no part from moving walls, hopping defects or a change of phase. Axis 3 is c, from a cation to the anion that it bonds along c, and the tensors are averaged about it. d33f = e33/C33 and e31f = e31 − e33·C13/C33 are a clamped film's, kt² = e33²/(e33² + ε₀·ε33·C33), and the sound speed is the longitudinal one at open circuit. The effective polar frequency is that at which one vibration with all the Born charges' strength would give the ions' part of the permittivity. The shifts are means along axis 3, for a field or a strain along it, and linearity is tested only there. Coordinations are Hoppe's effective ones.", "known_errors": ["Mean errors of r²SCAN+rVV10 against measurements at room temperature, with marks that were set beforehand: undoped wurtzites' stiffness, 5% on 15 values (mark 10%); undoped wurtzites' piezoelectric constants, 17% on 6 values (mark 20%); undoped wurtzites' static permittivity, 8% on 5 values (mark 15%); d33 in wurtzite alloys other than AlScN, 57% on 4 values (mark 30%), which misses; their gain in d33, 37% on 6 changes with doping (mark 50%); wurtzites' optical permittivity, 12% on 11 values (mark 10%) and 37% on 5 changes with doping (mark 50%), which misses.", "For GaN alone, the sizes were off by these amounts: static permittivity +0 to +1% (2 values); stiffness −2 to +5% (5 values); optical permittivity +1% (1 value).", "Most alloys' measured values are films' or resonators', and laboratories differ by up to about half, so that error may not all be the method's. Strained films, GaN's piezoelectric constants and hosts other than AlN, GaN and ZnO weren't checked against measurements.", "Against denser k-meshes, in three alloys, the semilocal permittivities, stiffnesses and e33 moved by 0.2% at most, and the shears' e by under 2%.", "In 8 polar cells VASP, along our DFT code's patterns of shifts, differed on average by 12.6% in the ions' part of ε33, 1.2% in e33 and 0.3% in C33.", "In 12 nitride alloys, the standard deviation between two or three quasi-random arrangements was 0 to 8% in e33, 1 to 12% in d33f and 0 to 5% in ε33."], "phases": {"wurtzite": {"static_permittivity_33": {"r²SCAN+rVV10": 10.58, "r²SCAN": 10.67, "PBEsol": 11.34, "LDA": 10.86, "HSE06": 10.31}, "static_permittivity_11": {"r²SCAN+rVV10": 9.63, "r²SCAN": 9.69, "PBEsol": 10.29, "LDA": 9.89, "HSE06": 9.35}, "optical_permittivity_33": {"r²SCAN+rVV10": 5.47, "r²SCAN": 5.46, "PBEsol": 6.02, "LDA": 5.8, "HSE06": 5.12}, "optical_permittivity_11": {"r²SCAN+rVV10": 5.3, "r²SCAN": 5.29, "PBEsol": 5.81, "LDA": 5.61, "HSE06": 4.99}, "e33_C_per_m2": {"r²SCAN+rVV10": 0.88, "r²SCAN": 0.81, "PBEsol": 0.85, "LDA": 0.92, "HSE06": 0.85}, "e31_C_per_m2": {"r²SCAN+rVV10": -0.44, "r²SCAN": -0.41, "PBEsol": -0.44, "LDA": -0.47, "HSE06": -0.42}, "e15_C_per_m2": {"r²SCAN+rVV10": -0.31, "r²SCAN": -0.28, "PBEsol": -0.3, "LDA": -0.33, "HSE06": -0.29}, "d33_pm_per_V": {"r²SCAN+rVV10": 3.4, "r²SCAN": 3.2, "PBEsol": 3.6, "LDA": 3.6, "HSE06": 3.3}, "d31_pm_per_V": {"r²SCAN+rVV10": -1.7, "r²SCAN": -1.6, "PBEsol": -1.8, "LDA": -1.8, "HSE06": -1.6}, "d15_pm_per_V": {"r²SCAN+rVV10": -3.4, "r²SCAN": -3.1, "PBEsol": -3.6, "LDA": -3.8, "HSE06": -3.2}, "d33f_pm_per_V": {"r²SCAN+rVV10": 2.52, "r²SCAN": 2.35, "PBEsol": 2.59, "LDA": 2.62, "HSE06": 2.44}, "e31f_C_per_m2": {"r²SCAN+rVV10": -0.68, "r²SCAN": -0.63, "PBEsol": -0.67, "LDA": -0.73, "HSE06": -0.65}, "thickness_coupling_kt2_percent": {"r²SCAN+rVV10": 2.3, "r²SCAN": 2.0, "PBEsol": 2.1, "LDA": 2.5, "HSE06": 2.2}, "C33_GPa": {"r²SCAN+rVV10": 350, "r²SCAN": 346, "PBEsol": 329, "LDA": 352, "HSE06": 349}, "C11_GPa": {"r²SCAN+rVV10": 330, "r²SCAN": 327, "PBEsol": 309, "LDA": 329, "HSE06": 333}, "C12_GPa": {"r²SCAN+rVV10": 126, "r²SCAN": 122, "PBEsol": 118, "LDA": 128, "HSE06": 123}, "C13_GPa": {"r²SCAN+rVV10": 95, "r²SCAN": 91, "PBEsol": 90, "LDA": 97, "HSE06": 93}, "C44_GPa": {"r²SCAN+rVV10": 90, "r²SCAN": 90, "PBEsol": 83, "LDA": 88, "HSE06": 93}, "sound_speed_along_c_km_per_s": {"r²SCAN+rVV10": 8.04, "r²SCAN": 8.0, "PBEsol": 7.81, "LDA": 7.98, "HSE06": 8.04}, "gap_eV": {"r²SCAN+rVV10": 1.63, "r²SCAN": 1.62, "PBEsol": 1.15, "LDA": 1.35, "HSE06": 2.52}, "lattice_constants_A": {"r²SCAN+rVV10": [3.197, 5.183], "r²SCAN": [3.204, 5.194], "PBEsol": [3.204, 5.197], "LDA": [3.174, 5.15], "HSE06": [3.203, 5.185]}, "what_explains_them_in_r²SCAN+rVV10": {"c_over_a": 1.621, "mean_u": 0.3778, "least_and_most_buckling_of_a_column_A": [0.54, 0.7], "volume_per_cation_site_A3": 22.94, "density_g_per_cm3": 5.548, "by_element": {"Ga": {"coordination": 3.9, "bond_A": 1.943, "bader_charge_e": 1.66, "born_charge_11_33_e": [2.64, 2.76], "shift_against_N_pm_per_MV_per_cm": 0.24, "shift_against_N_pm_per_percent_of_strain": 0.81}, "Mg": {"coordination": 3.9, "bond_A": 2.038, "bader_charge_e": 1.7, "born_charge_11_33_e": [1.86, 2.0], "shift_against_N_pm_per_MV_per_cm": 0.24, "shift_against_N_pm_per_percent_of_strain": 1.3}, "Ge": {"coordination": 3.9, "bond_A": 1.876, "bader_charge_e": 2.06, "born_charge_11_33_e": [3.1, 3.22], "shift_against_N_pm_per_MV_per_cm": 0.21, "shift_against_N_pm_per_percent_of_strain": 0.68}, "N": {"coordination": 3.9, "bond_A": 1.941, "bader_charge_e": -1.73, "born_charge_11_33_e": [-2.59, -2.71]}}, "largest_shear_stress_that_the_held_shape_leaves_GPa": 0.4, "effective_polar_frequency_11_33_per_cm": [544, 524], "ions'_part_of_the_permittivity_33": {"linear": 5.11, "between fields of ±1 MV/cm": 5.11}, "with_the_ions_clamped": {"e33_C_per_m2": -0.74, "C33_GPa": 438}, "ions'_part_of_e33_C_per_m2": {"linear": 1.62, "between strains of ±0.5%": 1.62}}}}, "changes": {"from": "GaN, stress-free", "the wurtzite phase's static permittivity along c": {"r²SCAN+rVV10": 0.04, "r²SCAN": 0.04, "PBEsol": 0.15, "LDA": 0.16, "HSE06": 0.03, "methods_agree_on_the_sign": "too close to tell"}, "the wurtzite phase's e33, in C/m²": {"r²SCAN+rVV10": 0.09, "r²SCAN": 0.08, "PBEsol": 0.1, "LDA": 0.11, "HSE06": 0.08, "methods_agree_on_the_sign": "yes"}, "the wurtzite phase's d33 with its plane clamped, in pm/V": {"r²SCAN+rVV10": 0.56, "r²SCAN": 0.53, "PBEsol": 0.63, "LDA": 0.64, "HSE06": 0.52, "methods_agree_on_the_sign": "yes"}, "the wurtzite phase's thickness coupling kt², in %": {"r²SCAN+rVV10": 0.7, "r²SCAN": 0.6, "PBEsol": 0.6, "LDA": 0.8, "HSE06": 0.6, "methods_agree_on_the_sign": "yes"}, "the wurtzite phase's C33, in GPa": {"r²SCAN+rVV10": -54, "r²SCAN": -53, "PBEsol": -53, "LDA": -57, "HSE06": -52, "methods_agree_on_the_sign": "yes"}}, "r²SCAN+rVV10_structure_of_the_wurtzite_phase": {"cell_A": [[9.591, 0.0, 0.0], [0.0, 11.075, 0.0], [0.0, 0.0, 10.366]], "fractional_positions": {"Ga": "0.9967 0.9964 0.9982; 0.1696 0.2464 0.0020; 0.0038 0.1640 0.2500; 0.0000 0.9993 0.5024; 0.1688 0.2494 0.5031; 0.0016 0.1666 0.7492; 0.1658 0.4147 0.7458; 0.9948 0.6674 0.2505; 0.1678 0.9201 0.2498; 0.0023 0.4991 0.5043; 0.9982 0.6666 0.7471; 0.1679 0.9167 0.7484; 0.3304 0.1640 0.2504; 0.4974 0.4166 0.2519; 0.4983 0.2471 0.5044; 0.3332 0.5016 0.0014; 0.5017 0.7502 0.9928; 0.5028 0.9226 0.2528; 0.5063 0.7560 0.5040; 0.4995 0.9147 0.7523; 0.8353 0.2488 0.9971; 0.6655 0.1655 0.2511; 0.6657 0.0010 0.5030; 0.8344 0.2456 0.5018; 0.6631 0.1687 0.7475; 0.8332 0.4158 0.7462; 0.6655 0.5000 0.9970; 0.8294 0.9202 0.2533; 0.6668 0.4998 0.5040; 0.8328 0.7543 0.5042; 0.6675 0.6664 0.7498; 0.8343 0.9205 0.7532", "Mg": "0.1670 0.4130 0.2487; 0.3359 0.9987 0.9946; 0.3351 0.0001 0.5015; 0.3358 0.1649 0.7479; 0.5014 0.4159 0.7478; 0.3348 0.6698 0.7468; 0.6660 0.0017 0.9953; 0.8288 0.7537 0.9953", "Ge": "0.0007 0.4993 0.9978; 0.1690 0.7475 0.9968; 0.1598 0.7520 0.5010; 0.4980 0.2534 0.9998; 0.3355 0.6647 0.2490; 0.3283 0.4958 0.5051; 0.8342 0.4157 0.2497; 0.6694 0.6672 0.2537", "N": "0.9982 0.9968 0.1892; 0.1652 0.2428 0.1865; 0.0012 0.1659 0.4376; 0.1687 0.4212 0.4439; 0.0017 0.0012 0.6880; 0.1590 0.2532 0.6880; 0.0021 0.1664 0.9394; 0.1617 0.4194 0.9431; 0.9874 0.5017 0.1820; 0.1706 0.7438 0.1859; 0.0025 0.6662 0.4385; 0.1586 0.9050 0.4356; 0.9984 0.5008 0.6902; 0.1570 0.7505 0.6777; 0.0111 0.6589 0.9414; 0.1586 0.9025 0.9399; 0.3342 0.9964 0.1957; 0.5013 0.2535 0.1859; 0.3331 0.1756 0.4349; 0.4941 0.4245 0.4394; 0.3323 0.9901 0.6958; 0.5072 0.2484 0.6832; 0.3405 0.1784 0.9462; 0.4983 0.4159 0.9509; 0.3392 0.5087 0.1910; 0.5021 0.7424 0.1949; 0.3258 0.6650 0.4352; 0.5090 0.9126 0.4362; 0.3261 0.4990 0.6798; 0.5100 0.7497 0.6838; 0.3274 0.6668 0.9472; 0.5023 0.9070 0.9364; 0.6678 0.0028 0.1935; 0.8335 0.2572 0.1894; 0.6676 0.1698 0.4369; 0.8359 0.4172 0.4310; 0.6686 0.0015 0.6897; 0.8348 0.2504 0.6888; 0.6617 0.1832 0.9392; 0.8402 0.4205 0.9403; 0.6722 0.5019 0.1948; 0.8260 0.7483 0.1975; 0.6690 0.6643 0.4337; 0.8340 0.9175 0.4414; 0.6767 0.5035 0.6854; 0.8348 0.7511 0.6903; 0.6596 0.6586 0.9374; 0.8391 0.9215 0.9341"}}, "run_times": ["one phase's search with PET-MAD, and its r²SCAN+rVV10 relaxations in our DFT code, 2 runs (96 atoms): 210 to 297 s each on 8 vCPUs (Intel Xeon).", "r²SCAN+rVV10 relaxations and responses to fields and strains, for 1 phase, in our DFT code (96 atoms): 7,084 s on 16 vCPUs (Intel Xeon Platinum 8488C).", "the phases relaxed again in r²SCAN, in our DFT code, with steps from PET-MAD (96 atoms): 117 s on 8 vCPUs (Intel Xeon).", "r²SCAN relaxations and responses to fields and strains, for 1 phase, in our DFT code (96 atoms): 3,160 s on 16 vCPUs (AMD EPYC).", "the phases relaxed again in PBEsol, in our DFT code, with steps from PET-MAD (96 atoms): 61 s on 8 vCPUs (AMD EPYC).", "PBEsol relaxations and responses to fields and strains, for 1 phase, in our DFT code (96 atoms): 4,399 s on 16 vCPUs (Intel Xeon).", "the phases relaxed again in LDA, in our DFT code, with steps from PET-MAD (96 atoms): 88 s on 8 vCPUs (Intel Xeon).", "LDA relaxations and responses to fields and strains, for 1 phase, in our DFT code (96 atoms): 3,925 s on 16 vCPUs (Intel Xeon).", "HSE06 relaxations and responses to fields and strains, for 1 phase, in our DFT code (96 atoms): 15,406 s on 16 vCPUs (AMD EPYC)."]}